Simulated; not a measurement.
{"formula": "Mg5IrAg", "space_group": "P4/mmm", "property": "relaxed structure and formation energy", "method": {"name": "r²SCAN", "program": "dft", "known_error": "On alloys and other crystals with few anions or none in our tests, it missed measured formation enthalpies by 0.05 eV per atom and volumes by 1.5% on average. Its competing phases and elements may have used any of our builds. Put on one zero, their energies agreed within 0.13 meV per atom in nine of ten, but about one magnetic run in fifty ended in another state."}, "notes": ["A learned potential took the relaxation's first steps, and DFT finished it. No distortion of lower symmetry was looked for, except any that an order of spins or orbitals brings, so the crystal may be unstable against one.", "The values with spin–orbit coupling rest on a further run, with no atom moved. All the others leave it out.", "The hull is built from a list of measured and predicted phases of these elements, in the same method. Most of those were relaxed by a learned potential and then loosely by DFT, which in a few left the potential's cell as it was.", "In our tests the cohesive energies of 22 transition metals missed by 0.4 eV per atom on average, and a compound carries its elements' errors in proportion.", "The states at the Fermi level are averaged over about 0.1 eV.", "A label such as Mg1 counts that element's sites, in the structure's order.", "The formation energy is relative to hcp Mg, fcc Ir and fcc Ag.", "Our list of phases has no other structure of this formula, so none was compared."], "values": {"formation_energy_eV_per_atom": -0.208, "energy_above_hull_meV_per_atom": 63, "cohesive_energy_eV_per_atom": 2.86, "band_gap_eV": 0.0, "states_at_fermi_level_per_eV_per_atom": 0.34, "unenhanced_sommerfeld_coefficient_mJ_per_K2_per_mol_of_atoms": 0.79, "density_g_per_cm3": 5.11, "volume_Å3_per_atom": 19.55, "magnetic_order": "none", "formation_energy_with_spin_orbit_eV_per_atom": -0.199, "band_gap_with_spin_orbit_eV": 0.0, "states_at_fermi_level_with_spin_orbit_per_eV_per_atom": 0.35, "dimensions_of_bonding": 3, "is_polar": false, "nearest_neighbours_Å": {"Mg–Ir": 2.69, "Mg–Mg": 2.78, "Mg–Ag": 2.95}, "neighbours": {"Mg1": "8 Mg at 2.95 Å, 2 Ir at 3.23 Å and 4 Ag at 3.25 Å", "Mg2": "2 Ir at 2.69 Å, 7 Mg (1 at 2.78, 2 at 2.95 and 4 at 3.25 Å) and 2 Ag at 2.95 Å", "Ir": "10 Mg (8 at 2.69 and 2 at 3.23 Å)", "Ag": "12 Mg (8 at 2.95 and 4 at 3.25 Å) [cuboctahedron]"}, "lowest_mixture_of_other_formulas": [{"formula": "Mg3Ir", "space_group": "P6_3cm", "share_of_atoms": 0.398, "formation_energy_eV_per_atom": -0.35, "structure_is_from": "the Materials Project"}, {"formula": "Mg44Ir7", "space_group": "F-43m", "share_of_atoms": 0.317, "formation_energy_eV_per_atom": -0.228, "structure_is_from": "the Materials Project"}, {"formula": "MgAg", "space_group": "Pm-3m", "share_of_atoms": 0.286, "formation_energy_eV_per_atom": -0.211, "structure_is_from": "the Materials Project"}], "energy_above_that_mixture_meV_per_atom": 63}, "structure": {"cell": {"a": 4.601, "c": 6.467}, "sites": [["Mg", "1a", 0, 0, 0], ["Mg", "4i", 0, 0.5, 0.2851], ["Ir", "1b", 0, 0, 0.5], ["Ag", "1c", 0.5, 0.5, 0]], "relaxed_in": "r²SCAN", "before_relaxation": {"source": "a calculated one from the Alexandria database", "space_group": "P4/mmm", "cell": {"a": 4.643, "c": 6.507}, "sites": [["Mg", "1a", 0, 0, 0], ["Mg", "4i", 0, 0.5, 0.2857], ["Ir", "1b", 0, 0, 0.5], ["Ag", "1c", 0.5, 0.5, 0]]}}, "notes_on_the_results": {"notes": ["No lower state came from starting with parallel or opposed spins."]}, "run_times": {"relaxation_and_ground_state": ["The learned potential PET-MAD, first guess at the structure, which DFT may not use (7 atoms): 14 s on 4 vCPUs (AMD EPYC).", "r²SCAN single point, 8 runs: from 7 s (7 atoms, 256 k-points, light settings) to 33 s (14 atoms, 128 k-points, spin-polarised, light settings) on 4 vCPUs (AMD EPYC), summing to 2.5 min.", "r²SCAN single point (14 atoms, 128 k-points, spin-polarised, light settings): 10 s on 16 vCPUs (AMD EPYC).", "r²SCAN relaxation (7 atoms, 256 k-points, 5 steps): 15 s on 4 vCPUs (AMD EPYC).", "r²SCAN relaxation (7 atoms, 640 k-points, 5 steps): 13 s on 16 vCPUs (AMD EPYC).", "r²SCAN single point with band energies (7 atoms, 360 k-points, bands at 157 k-points): 14 s on 4 vCPUs (AMD EPYC).", "r²SCAN single point with density of states (7 atoms, 245 k-points, 1,960-point k-mesh for the density of states): 9 s on 4 vCPUs (AMD EPYC).", "r²SCAN+SOC single point with density of states (7 atoms, 245 k-points, 1,960-point k-mesh for the density of states): 15 s on 16 vCPUs (AMD EPYC).", "Together these used 24 vCPU-minutes."]}}